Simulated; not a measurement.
{"formula": "Zr5Si", "space_group": "Cmmm", "property": "relaxed structure and formation energy", "method": {"name": "r²SCAN", "program": "dft", "known_error": "On alloys and other crystals with few anions or none in our tests, it missed measured formation enthalpies by 0.05 eV per atom and volumes by 1.5% on average. Its competing phases and elements may have used any of our builds. Put on one zero, their energies agreed within 0.13 meV per atom in nine of ten, but about one magnetic run in fifty ended in another state."}, "notes": ["A learned potential took the relaxation's first steps, and DFT finished it. No distortion of lower symmetry was looked for, except any that an order of spins or orbitals brings, so the crystal may be unstable against one.", "The hull is built from a list of measured and predicted phases of these elements, in the same method. Most of those were relaxed by a learned potential and then loosely by DFT, which in a few left the potential's cell as it was.", "In our tests the cohesive energies of 22 transition metals missed by 0.4 eV per atom on average, and a compound carries its elements' errors in proportion.", "The states at the Fermi level are averaged over about 0.1 eV.", "A label such as Zr1 counts that element's sites, in the structure's order.", "The formation energy is relative to ω-Zr (lower in r²SCAN than its usual form) and diamond Si.", "Our list of phases has no other structure of this formula, so none was compared."], "caution": "Some of these results are doubtful; see the notes after them.", "values": {"formation_energy_eV_per_atom": -0.216, "energy_above_hull_meV_per_atom": 198, "cohesive_energy_eV_per_atom": 5.74, "band_gap_eV": 0.0, "states_at_fermi_level_per_eV_per_atom": 1.37, "unenhanced_sommerfeld_coefficient_mJ_per_K2_per_mol_of_atoms": 3.23, "density_g_per_cm3": 6.35, "volume_Å3_per_atom": 21.1, "magnetic_order": "none", "kind_of_order_is_decided_in_this_method": false, "list_of_orders": [{"order": "parallel spins", "energy_meV_per_magnetic_atom": -1.4}, {"order": "no moments", "energy_meV_per_magnetic_atom": 0}], "dimensions_of_bonding": 3, "is_polar": false, "nearest_neighbours_Å": {"Zr–Si": 2.99, "Zr–Zr": 3.0}, "neighbours": {"Zr1": "8 Zr (4 at 3.00 and 4 at 3.02 Å) and 4 Si at 3.00 Å [cuboctahedron]", "Zr2": "2 Si at 2.99 Å and 10 Zr (6 at 3.00, 2 at 3.48 and 2 at 3.52 Å) [cuboctahedron]", "Zr3": "10 Zr (6 at 3.00 to 3.02 and 4 at 3.45 to 3.48 Å) and 2 Si at 3.03 Å [cuboctahedron]", "Si": "12 Zr (4 at 2.99, 4 at 3.00 and 4 at 3.03 Å) [cuboctahedron]"}, "lowest_mixture_of_other_formulas": [{"formula": "Zr2Si", "space_group": "I4/mcm", "share_of_atoms": 0.5, "formation_energy_eV_per_atom": -0.827, "structure_is_from": "the Materials Project"}, {"formula": "Zr", "share_of_atoms": 0.5}], "energy_above_that_mixture_meV_per_atom": 198}, "structure": {"cell": {"a": 4.255, "b": 14.072, "c": 4.229}, "sites": [["Zr", "2a", 0, 0, 0], ["Zr", "4i", 0, 0.3498, 0], ["Zr", "4j", 0, 0.1536, 0.5], ["Si", "2c", 0.5, 0, 0.5]], "relaxed_in": "r²SCAN", "before_relaxation": {"source": "a calculated one from the Alexandria database", "space_group": "Cmmm", "cell": {"a": 4.319, "b": 13.315, "c": 4.396}, "sites": [["Zr", "2a", 0, 0, 0], ["Zr", "4i", 0, 0.3397, 0], ["Zr", "4j", 0, 0.1553, 0.5], ["Si", "2c", 0.5, 0, 0.5]]}}, "notes_on_the_results": {"notes": ["The magnetic order is undecided, since the lowest states are too close to rank with confidence. One of them has a net moment of 0.6 μB per formula unit, and the values are for another.", "No state is clearly lower than this one, of those found from seven collinear starts. The list's distances and energies, per magnetic atom, are from rougher runs with fewer k-points, on the structure relaxed from parallel spins. With the full k-points, and relaxed only where that promised a gain, this state lies 0.1 meV per magnetic atom above parallel spins. That is so slight that the simpler state is shown by convention. The atoms that count as magnetic here are 4/5 of the Zr."]}, "run_times": {"relaxation_and_ground_state": ["The learned potential PET-MAD, first guess at the structure, which DFT may not use (6 atoms): 13 s on 4 vCPUs (AMD EPYC).", "r²SCAN single point, 20 runs: from 7 s (6 atoms, 280 k-points, light settings) to 79 s (12 atoms, 140 k-points, spin-polarised, light settings) on 4 vCPUs (AMD EPYC), summing to 9.1 min.", "r²SCAN relaxation, 2 runs (6 atoms, 288 k-points, spin-polarised): 24 s (11 steps) and 28 s (12 steps) on 16 vCPUs (AMD EPYC).", "r²SCAN single point with band energies (6 atoms, 324 k-points, bands at 289 k-points): 6 s on 16 vCPUs (AMD EPYC).", "Together these used 53 vCPU-minutes."]}}